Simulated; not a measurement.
{"formula": "BaGeTeO6", "space_group": "P312", "property": "point defect", "of": {"defect": "Sb on Te's site"}, "method": {"name": "HSE06 supercell at one k-point, with the atoms held where r²SCAN left them after a search in PBEsol, and corrected for its size", "program": "VASP 6.6.1, with our DFT code for the band gap and the permittivities, and pydefect 0.10.1 for the correction", "known_error": "Only two deep acceptors' levels were checked, which were 0.06 and 0.13 eV deeper than measured; it binds localised holes less deeply than our study in r²SCAN, by up to 2 eV in the widest gaps."}, "notes": ["Charges from +1 to −1 were calculated, in a supercell of 72 atoms whose images lie 10.2 Å apart. There, at one mean-value k-point, away from Γ, VASP relaxed eleven defect structures with PBEsol, and then, with r²SCAN, the best at each charge that the defect held. A relaxation stops, often at its first step in the second functional, once it is predicted to gain under 4 meV more in the first or 8 meV in the second, and that gain is counted. One that runs out of steps may have up to 50 meV left. The size correction (after Kumagai and Oba) uses a static permittivity of 7.8 to 10.6 by axis.", "VASP then ran HSE06 on three of the defect's structures and on the perfect cell, with the atoms held. Those are the states that were stable in r²SCAN or might become so, and the hybrid hasn't tested any other charge. The valence-band top is the perfect cell's highest level, moved by r²SCAN's step from its k-point to the true top, and the gap of 5.0 eV is HSE06's by our DFT code. These values leave out spin–orbit coupling, which hardly changes the ground state's gap.", "This Sb has no valence electron left to give once the defect's charge is −1, so at +1 the further holes are on the host's atoms. Only the nearest neighbours are listed, so longer bonds may be left out.", "The remaining notes are on the crystal's structure and ground state.", "The gap in r²SCAN is typically 20 to 30% too narrow, by our tests."], "caution": "Some of these results are doubtful; see the notes after them.", "structure": {"cell": {"a": 5.11, "c": 5.848}, "sites": [["Ba", "1a", 0, 0, 0], ["Ge", "1d", "1/3", "2/3", 0.5], ["Te", "1f", "2/3", "1/3", 0.5], ["O", "6l", 0.0039, 0.3885, 0.6856]], "relaxed_in": "r²SCAN", "starting_structure": "a calculated one, made by putting other elements into a structure from the Materials Project or the Crystallography Open Database and relaxing it with the learned potential PET-OMat"}, "values": {"host_band_gap_eV": 5.03, "stable_charges": [1, 0, -1], "further_charges_may_be_stable": true, "transition_levels": [{"charges": "+1/0", "above_valence_band_eV": 0.6, "below_conduction_band_eV": 4.43}, {"charges": "0/-1", "above_valence_band_eV": 1.25, "below_conduction_band_eV": 3.77}]}, "ground_state": {"method": "r²SCAN", "program": "our DFT code", "energy_above_hull_meV_per_atom": 0, "magnetic_order": "none"}, "notes_on_the_results": {"notes": ["As the Fermi level rises through the gap, the defect's charge goes from +1 to 0, then −1. (+1/0) lies 0.60 eV above the valence-band top and 4.43 eV below the conduction-band bottom. (0/−1) lies 1.25 eV above the valence-band top and 3.77 eV below the conduction-band bottom.", "Counting from the valence-band top, the study from r²SCAN's energies, in the same gap, has (0/−1) at 1.84 eV. That study's energy at a charge of 0 isn't plain r²SCAN's, whose self-interaction tends to spread a carrier. The trapped hole's energy is taken from its orbital, as calculated in the same structure without that carrier.", "At a charge of −1, it has 6 O at 1.98 Å, where Te had 6 O at 1.93 Å. At a charge of 0, with one unpaired electron and 90% of the atoms' spin on two O, it has 6 O at 1.95 to 2.01 Å, where Te had 6 O at 1.93 Å. At a charge of +1, it has 6 O at 1.91 to 2.07 Å, where Te had 6 O at 1.93 Å, and lies 0.4 Å off the site, and two O have formed a bond of 1.57 Å.", "With self-interaction taken out, the study in r²SCAN traps a hole 1.84 eV from the valence-band top, at a charge of 0. Methods can differ by half an eV or more on such a carrier, even on one structure.", "No starting structure put a second hole into the first one's distortion, so a state with two may lie lower than any here, which would deepen its level or add one.", "In the study in r²SCAN, the last hole at a charge of +1 is bound hardly more deeply, if at all, than one that traps itself in the perfect crystal, which gains 0.95 eV with its self-interaction avoided. So it may belong or pass to the host, and that charge may not be stable. HSE06 often makes so wide a gap too narrow, by a few tenths of an eV or, in the widest, by over 2 eV, so levels may lie further from one edge or both than is given, and one just inside the true gap may be missed.", "Another form of this crystal is 3 meV per atom lower, so this one may be unstable to a distortion that this supercell can't hold."]}, "run_times": {"this_property": ["Our DFT code, r²SCAN single point (9 atoms, 81 k-points): 8 s on 4 vCPUs (Intel Xeon).", "Our DFT code, HSE06 single point with band energies (9 atoms, 4×4×4 k-mesh, bands at 1 k-point): 23 s on 16 vCPUs (AMD EPYC).", "Our DFT code, r²SCAN single point with band energies (9 atoms, 180 k-points, bands at 4 k-points): 15 s on 4 vCPUs (AMD EPYC).", "Our DFT code, r²SCAN DFPT Γ-point phonons, permittivity and Born charges with their ground state (9 atoms, 81 k-points, further k-points of its own for the field's response): 20 s on 16 vCPUs (AMD EPYC).", "pydefect, finite-size charge corrections, 20 runs: 2 to 3 s each on 4 vCPUs, summing to 44 s.", "Its runs, timed or not, include those on the perfect crystal, and the semilocal search for the defect's structures."]}}